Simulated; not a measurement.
{"formula": "CuCd(SeO3)2", "space_group": "P2_1/c", "property": "the band gap in LAK, TASK, mTASK or HLE17, semilocal stand-ins for a hybrid", "method": {"name": "a meta-GGA made for gaps, starting from the crystal as relaxed in r²SCAN", "program": "VASP 6.6.1", "settings": {"functional": "LAK"}, "run_in": "LAK", "in_general": "Each meta-GGA is self-consistent on the ground state's structure and magnetic order, without spin–orbit coupling. Against measured gaps, our mean signed errors for s–p semiconductors and for insulators over 4.5 eV were: TASK +0.1 and −0.5 eV, mTASK +0.4 and +0.5, LAK −0.2 and −2.4, HLE17 −0.3 and −1.7, and r²SCAN −0.6 and −2.5. All were low for oxides with empty d shells, and TASK averaged −0.7 in oxides and fluorides. VASP gives the levels, and our own scripts find the band edges. Any check in GPAW calls Libxc through a wrapper of our own for LAK and HLE17, and makes some of its PAW files afresh."}, "structure": {"cell": {"a": 7.495, "b": 10.497, "c": 7.285, "beta": 93.77}, "sites": [["Cu", "4e", 0.1842, 0.0837, 0.4755], ["Cd", "4e", 0.241, 0.0466, 0.0173], ["Se", "4e", 0.0657, 0.7217, 0.7471], ["Se", "4e", 0.4437, 0.6044, 0.1962], ["O", "4e", 0.0417, 0.6244, 0.9314], ["O", "4e", 0.0422, 0.6135, 0.5718], ["O", "4e", 0.141, 0.2063, 0.2726], ["O", "4e", 0.2842, 0.0134, 0.7101], ["O", "4e", 0.3678, 0.012, 0.3315], ["O", "4e", 0.4797, 0.633, 0.4236]], "relaxed_in": "r²SCAN", "starting_structure": "a measured one from the Crystallography Open Database"}, "values": {"band_gap_in_LAK_in_eV": 2.11, "excess_of_the_least_direct_gap_over_the_band_gap_in_LAK_in_eV": 0}, "notes_on_the_results": {"notes": ["Band gap in LAK, by VASP, on the structure and in the magnetic order that r²SCAN gave: 2.11 eV, direct. That is in the zone of the magnetic cell, which is twice as large as the crystal's primitive cell and folds its bands.", "Band gap in r²SCAN itself, by our DFT code in the ground state: 1.74 eV, direct.", "Moments within atomic spheres in LAK: Cu 0.72 μB (r²SCAN has 0.68)."]}, "run_times": {"this_calculation": ["VASP, LAK ground state and band-edge search, including its r²SCAN start (80 atoms, 12 k-points, spin-polarised): 3.4 h on 60 vCPUs (AMD EPYC)."]}}